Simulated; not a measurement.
{"formula": "DyCu4Ag", "space_group": "F-43m", "property": "surface energy and work function", "of": {"face": "(1 0 0)", "terminations": ["half a plane of Cu, with Ag at 0.89 Å beneath it as cut", "half a plane of Cu, with Dy at 0.88 Å beneath it as cut"]}, "method": {"name": "r²SCAN on a slab", "program": "our DFT code", "known_error": "In our r²SCAN tests, work functions were 0.2 eV too low on average and up to 0.7 (37 faces of 16 crystals), and five elements' mean surface energies within 21% of measurement; compounds' are untested."}, "notes": ["The surface stress is rough: in our test on one face of a metal, it went from 0.8 to 1.9 N/m with the mesh and the thickness.", "The cut leaves half of one plane on each side, and a face that ends in a whole plane can have very different values.", "The cut breaks 20.0 Cu–Ag (2.93 Å), 20.0 Dy–Cu (2.93 Å), 16.0 Cu–Cu (2.48 to 2.52 Å) and 8.0 Dy–Ag (3.06 Å) bonds per nm², for the two new faces together.", "The slab's two sides differ, so its energy and stress are their means, and any pair of numbers is in the order of the terminations.", "The slab is bare and stoichiometric. A learned potential (PET-OMat) chose its cut and starting positions, from which r²SCAN relaxed it, with its middle held. A reconstruction may have been missed, and no other thickness was tried.", "The remaining notes are on the crystal's structure and ground state.", "Dy is calculated as trivalent, with its 4f electrons held in the core, so their moment and levels are left out. Its PAW file is pslibrary's, regenerated with an added f projector that was set by agreement with VASP."], "values": {"mean_surface_energy_J_per_m2": 1.55, "work_function_eV": [4.16, 3.66], "mean_tensile_surface_stress_averaged_over_directions_N_per_m": 1.2, "outer_atoms_move_out_from_slab_middle_A": [{"Cu": -0.17}, {"Cu": -0.14}]}, "structure": {"cell": {"a": 7.068}, "sites": [["Dy", "4a", 0, 0, 0], ["Cu", "16e", 0.6239, 0.6239, 0.6239], ["Ag", "4c", 0.25, 0.25, 0.25]], "relaxed_in": "r²SCAN", "starting_structure": "a calculated one from the Materials Project", "slab": {"atoms": 48, "thickness_A": 14.1, "surface_cell": {"a": 5.0, "b": 10.0, "gamma": 90.0}}}, "ground_state": {"method": "r²SCAN", "program": "our DFT code", "energy_above_hull_meV_per_atom": 0, "magnetic_order_without_4f_moments": "none"}, "notes_on_the_results": {"notes": ["Another cut of this face gives 1.53 J/m², as the mean of its two sides.", "Another cut of this face gives 1.52 J/m²."]}, "run_times": {"this_property": ["The learned potential PET-OMat, first guess at the structure, which DFT may not use (6 atoms): 10 s on 4 vCPUs (Intel Xeon).", "The learned potential PET-OMat, screening and relaxations of candidate slabs, 3 runs (at most 112 atoms): from 43 s (1 face) to 3.4 min (7 faces) on 16 vCPUs, summing to 4.9 min.", "Our DFT code, r²SCAN relaxation in a fixed cell, 7 runs (cell with vacuum): from 25 s (24 atoms, 64 k-points, 5 steps) to 2.0 min (48 atoms, 32 k-points, 4 steps) on 16 vCPUs (AMD EPYC), summing to 6.5 min.", "Our DFT code, r²SCAN single point, 9 runs: from 33 s (24 atoms, 121 k-points, cell with vacuum) to 1.8 min (48 atoms, 66 k-points, cell with vacuum) on 16 vCPUs (AMD EPYC), summing to 9.0 min.", "Our DFT code, r²SCAN single point, 3 runs (6 atoms): from 74 s (1,936 k-points) to 2.6 min (2,288 k-points) on 4 vCPUs (AMD EPYC), summing to 5.3 min.", "Together these used 5.8 vCPU-hours.", "These runs were for 7 cuts of its faces together."]}}